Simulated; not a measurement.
{"step": "HCOOH* → HCO* + OH*", "covered_by": "(Cp)*, 3 in the cell, or 1.9 a nm²", "abbreviations": {"Cp": "cyclopentadienyl, C5H5"}, "face": "Rh(111)", "about": "Part of a network of reactions for the thermal atomic layer deposition of Rh on itself. The slab was cut from the crystal at rev-vdW-DF2's lattice (a = 3.811 Å), and is 6.6 Å thick, with its lowest 50% of atoms held. In rev-vdW-DF2's tests of this slab with Cl, CO and an adatom, a finer k-mesh than the energies' moved an energy of adsorption by up to 0.01 eV (0.6%), a wider cell (where the site was the same) by 0.04 eV (2.1%), and more held layers by 0.06 eV (3.0%), where the percentages are of those energies' mean size. The clean slab has no moment in rev-vdW-DF2, but r²SCAN+rVV10 has a magnetic state that is 3 meV an atom lower, which isn't used.", "method": "Plane-wave PAW DFT in our DFT code. rev-vdW-DF2 made the structures and vibrations, from starts that learned potentials proposed, and r²SCAN+rVV10, optB88-vdW and RPBE are single points on those structures. optB88-vdW is close kin to rev-vdW-DF2, so their agreement shows little. RPBE has no dispersion, so it binds large fragments too weakly, to the slab and to each other. A star marks what is adsorbed. Energies are electronic, with no zero-point energy unless they say so. PET-MAD ran with D3 dispersion. The slab is Rh100, with its lowest 50 atoms held, in a cell of 1.57 nm² by 22.5 Å, with a dipole correction. Its k-mesh is 2×2 shifted for structures and 3×3 for energies, which are extrapolated from a Gaussian smearing of 0.2 eV. Each energy had a search for lower electronic states. rev-vdW-DF2's also tested for a magnet, and the other methods have spin only where it found one. In a bond or a structure the slab's atoms are marked (s) and the layer's (l), and z is from the slab's highest atom under the layer alone. Atoms count as bonded within 1.22 times the sum of their covalent radii plus 0.1 Å, and hollows of different stacking aren't told apart. Wavenumbers are with the slab held still, so by the reduced mass the stretch of a bond to one of its atoms is too low, by up to about half where that atom is much the lighter. The layer is held still too, so the stretch of a heavy atom's bond to one of its light atoms can be several times too low. The layer's copies are spectators, and whatever the equation names is added to them. Every structure has that same count, which stay whole on the slab but are arranged anew, and its energy is taken against the layer alone, as its own search arranged it, which needn't be the lowest way. What is added can squeeze the spectators into the rest of a small cell, which can cost more than on a wide face at this coverage. Only a metal atom that is added, bare or in a complex, may bond to spectators, and not if one of its ligands is their like. Any other bond to one counts as another species, and so as another step. Whether such a layer would form, or last at a process's temperature, isn't tested here. Each reactant and product is at its lowest found, in a cell of its own with the whole layer.", "the_layer_alone_in_rev-vdW-DF2": {"copies_by_their_bonds": {"C to 1 Rh (×5)": 3}}, "search": "The learned potential PET-MAD began 18 scans and 40 guesses with the bonds half made, tried tops in 64 further arrangements of the spectators, and refined the lowest. DFT tried 3 of its lowest paths, and a lower one may exist. Moves between sites, of the spectators too, are taken to be faster than the step.", "known_errors": ["Against 15 barriers of small molecules on Ru, Rh, Ir and NiAl, derived from measurements (three are those of functionals that match molecular beams, one of them RPBE), the mean absolute error was 0.41 eV (46% of the mean size) in rev-vdW-DF2, 0.50 (55%) in r²SCAN+rVV10, 0.35 (39%) in optB88-vdW and 0.16 (18%) in RPBE. On average rev-vdW-DF2 put the 7 from the gas 0.56 eV (77%) too low, the 5 splittings on the surface 0.29 eV (31%) too low and the 3 recombinations 0.28 eV (22%) too high. In rev-vdW-DF2, 29 differences between them of over 0.2 eV (0.87 on average) were 58% off, and 86% had the right sign. So rev-vdW-DF2 missed our pass mark (0.2 eV and 25%, with differences under 50% off and 85% right in sign). RPBE met it. Trends between faces are barely tested. No measured case had a halogen, a precursor or a large ligand, or was on Mo or a silicide.", "That check is of clean faces. Among spectators only two values were checked, water's binding among O on Ru and CO's barrier to burning among O on Rh (with 0.44 of a layer, against the measured 0.5), and the mean absolute error was 0.18 eV (20% of the mean size) in rev-vdW-DF2, 0.33 (37%) in r²SCAN+rVV10, 0.18 (21%) in optB88-vdW and 0.27 (30%) in RPBE. These are too few for a pass.", "A lower arrangement may exist. A fragment that is no step's reactant has seldom had such a start.", "Of 161 random states and tops on covered faces, a search twice as long from another seed found one lower by over 0.1 eV for 29 (18%), by 1.12 eV at most, and only a higher one for 25. It found one for 1 of the 2 that had none.", "In 14 random cases with no spin in the narrower cells, VASP's r²SCAN+rVV10 gave the saddles' heights over their two ends within 0.008 eV of this program's on average (1.0% of their mean size), and 0.04 eV at worst."], "outcome": "The top is a saddle that was converged on DFT's forces, with a negative curvature along its mode. DFT relaxations from its two sides gave the structures before and after it. Those could stop at 0.05 eV/Å, so either may be a shelf and no true minimum.", "top_above_the_reactants_eV": {"covered": {"rev-vdW-DF2": 0.31, "r²SCAN+rVV10": 0.21, "optB88-vdW": 0.3, "RPBE": 0.78, "range": "0.57 eV, 142% of their mean size (0.10 eV without RPBE)"}, "clean": {"rev-vdW-DF2": 0.52, "r²SCAN+rVV10": 0.45, "optB88-vdW": 0.5, "RPBE": 0.79}}, "top_above_the_free_molecule_eV": {"covered": {"rev-vdW-DF2": -0.35, "r²SCAN+rVV10": -0.63, "optB88-vdW": -0.42, "RPBE": 0.86, "range": "1.49 eV, 264% of their mean size (0.28 eV without RPBE)", "signs": "differ, but only by RPBE's"}, "clean": {"rev-vdW-DF2": -0.22, "r²SCAN+rVV10": -0.48, "optB88-vdW": -0.27, "RPBE": 0.71}}, "top_above_the_products_eV": {"covered": {"rev-vdW-DF2": 0.48, "r²SCAN+rVV10": 0.53, "optB88-vdW": 0.45, "RPBE": 0.49, "range": "0.08 eV, 16% of their mean size (0.08 eV without RPBE)"}}, "reaction_energy_eV": {"covered": {"rev-vdW-DF2": -0.17, "r²SCAN+rVV10": -0.32, "optB88-vdW": -0.14, "RPBE": 0.29, "range": "0.61 eV, 265% of their mean size (0.18 eV without RPBE)", "signs": "differ, but only by RPBE's"}}, "rise_of_the_top_from_the_clean_face_eV": {"rev-vdW-DF2": -0.13, "r²SCAN+rVV10": -0.15, "optB88-vdW": -0.14, "RPBE": 0.15, "range": "0.30 eV, 211% of their mean size (0.02 eV without RPBE)", "signs": "differ, but only by RPBE's"}, "rates": {"about": "By transition-state theory, at kT/h over the highest in free energy of the top and the two sides, with no tunnelling, diffusion or count of equivalent paths. Where two fragments meet, a constant is per site, and is to be multiplied by both coverages. The adsorbate's atoms vibrate harmonically on a rigid slab, with imaginary modes and those under 50 cm⁻¹ raised to that, which understates the entropy of what is loosely bound. They leave out the layer's own vibrations and the entropy of its arrangements.", "°C": [200, 300, 400], "forward": {"rev-vdW-DF2_zero_point_change_to_the_top_eV": -0.04, "rev-vdW-DF2_prefactor_over_the_top_at_300_°C_per_s": "6.1e+11", "log10_rate_constant_per_s": {"rev-vdW-DF2": [8.9, 9.4, 9.8], "r²SCAN+rVV10": [9.9, 10.3, 10.5], "optB88-vdW": [8.9, 9.5, 9.8], "RPBE": [3.8, 5.3, 6.3], "range": [6.1, 5.0, 4.2], "range_without_RPBE": [1.0, 0.9, 0.7]}}, "backward": {"rev-vdW-DF2_zero_point_change_to_the_top_eV": 0.02, "rev-vdW-DF2_prefactor_over_the_top_at_300_°C_per_s": "5.0e+12", "log10_rate_constant_per_s": {"rev-vdW-DF2": [7.4, 8.3, 9.0], "r²SCAN+rVV10": [6.8, 7.9, 8.6], "optB88-vdW": [7.7, 8.6, 9.2], "RPBE": [7.3, 8.2, 8.9], "range": [0.9, 0.7, 0.6], "range_without_RPBE": [0.9, 0.7, 0.6]}}, "from_the_gas": {"about": "Of an ideal gas that is trapped at every collision, and then either leaves or takes this step, on 15 sites a nm². It assumes a free way to where the path begins, which may be a ready hole in the layer, so the real chance may be orders of magnitude lower.", "collisions_per_site_and_s_at_10_Pa": [12000.0, 11000.0, 10000.0], "log10_chance_per_collision_if_the_way_in_is_free": {"rev-vdW-DF2": [-0.9, -1.4, -1.8], "r²SCAN+rVV10": [0.0, 0.0, -0.2], "optB88-vdW": [-0.4, -0.9, -1.3], "RPBE": [-13.7, -12.0, -10.8], "range": [13.7, 12.0, 10.6], "range_without_RPBE": [0.9, 1.4, 1.6]}}}, "in_rev-vdW-DF2": {"apart": {"HCOOH*": "O to 1 Rh", "HCO*": "C to 2 Rh; O to 1 Rh", "OH*": "O to 2 Rh"}, "along_the_path": {"before": {"eV_against_the_top_on_the_structures_mesh": -0.21, "parting_C2–O4_Å": 1.48, "bonded": "O to 1 Rh (×2); C to 1 Rh"}, "top": {"eV_against_the_top_on_the_structures_mesh": 0.0, "parting_C2–O4_Å": 1.99, "bonded": "O to 1 Rh (×2); C to 1 Rh"}, "after": {"eV_against_the_top_on_the_structures_mesh": -0.41, "parting_C2–O4_Å": 3.7, "bonded": "O to 1 Rh; C to 1 Rh; O to 2 Rh"}}, "at_the_top": {"bonds_to_the_slab_Å": {"O1–Rh(s)": [2.14], "C2–Rh(s)": [2.0], "O4–Rh(s)": [2.08]}, "own_bonds_Å": {"O1–C2": 1.27, "C2–H3": 1.11, "O4–H5": 0.98}, "bader_charge_e": -0.65, "bader_charges_e": {"O1": -1.07, "C2": 0.78, "H3": 0.07, "O4": -0.94, "H5": 0.51}, "work_function_eV": {"the_layer_alone": 4.02, "with_it": 4.1}, "wavenumbers_cm-1": "251i 127 167 211 336 380 393 530 650 752 878 1144 1331 2890 3553", "to_the_nearest_spectators_Å": ["O1–H(l) 2.36", "O1–H(l) 2.60", "H3–H(l) 3.55"], "structure_Å": "O1 0.00 0.00 1.91; C2 -1.21 0.36 1.80; H3 -1.86 0.31 2.70; O4 -0.98 2.34 1.94; H5 -1.87 2.71 2.11; Rh(s) 0.62 0.16 -0.14; Rh(s) -2.05 0.22 0.00; Rh(s) -0.75 2.56 -0.11; H(l) 1.99 1.19 2.38; H(l) 1.89 -1.69 2.45; H(l) -4.91 -1.49 2.42"}}, "notes": ["Some of the clean face's values are from a cell of another width."], "doubts": ["The barrier to getting through the layer from the gas has no estimate here, and may be what limits this step.", "Some of these results are doubtful; see the notes after them."], "notes_on_the_results": {"doubts": ["In rev-vdW-DF2 1 of 4 starts of HCOOH* didn't stay as they were. The lowest of those became COOH* + H*, 0.52 eV below the given state, which may be short-lived.", "In rev-vdW-DF2 1 of 5 starts of HCOOH* on the clean face didn't stay as they were. The lowest of those became COOH* + H*, 0.43 eV below the given state, which may be short-lived."]}, "run_times": ["a search for a fragment's layers with the learned potential PET-MAD (160 atoms): 1,438 s on 16 vCPUs (AMD EPYC).", "anneals by molecular dynamics, and relaxations with a learned potential, and not DFT (130 atoms): 100 s on one shared H100.", "relaxations with a learned potential, and not DFT (130 atoms): 1 s on one shared H100.", "rev-vdW-DF2 relaxation of a slab in our DFT code, 4 runs (130 atoms): 118 to 147 s each on 16 vCPUs (AMD EPYC).", "rev-vdW-DF2 single point on a slab in our DFT code, with a search for lower electronic states, 4 runs (130 to 135 atoms): 82 to 1,874 s each on 16 vCPUs (AMD EPYC, Intel Xeon).", "a search for a fragment's poses with the learned potential PET-MAD (105 atoms): 525 s on 16 vCPUs (AMD EPYC).", "a search for a step's saddles with the learned potential PET-MAD, 2 runs (105 to 135 atoms): 1,330 to 3,616 s each on 16 vCPUs (AMD EPYC, Intel Xeon).", "a search for a fragment's poses among spectators with the learned potential PET-MAD (135 atoms): 413 s on 16 vCPUs (AMD EPYC).", "rev-vdW-DF2 search for a saddle and its ends in our DFT code, with the learned potential PET-MAD choosing the steps (135 atoms): 1,682 s on 16 vCPUs (AMD EPYC).", "r²SCAN+rVV10 single point on a slab in our DFT code, with a search for lower electronic states, 2 runs (130 to 135 atoms): 442 to 842 s each on 16 vCPUs (AMD EPYC, Intel Xeon).", "optB88-vdW single point on a slab in our DFT code, with a search for lower electronic states, 2 runs (130 to 135 atoms): 140 to 141 s each on 16 vCPUs (AMD EPYC).", "RPBE single point on a slab in our DFT code, with a search for lower electronic states, 2 runs (130 to 135 atoms): 112 to 123 s each on 16 vCPUs (AMD EPYC, Intel Xeon).", "rev-vdW-DF2 force constants of an adsorbate by finite differences in our DFT code (135 atoms): 884 s on 16 vCPUs (AMD EPYC)."]}